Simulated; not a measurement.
{"reaction": "GeH4 + H2S → GeH3(SH) + H2", "what": "Exchange of H in germane with H2S, in the gas", "ligands": {"SH": "sulfanyl"}, "about": "Each species is calculated as one uncharged molecule in vacuum, in its lowest form found, whatever its form in a real solid, liquid or vapour. Molecules are chosen to fill series, and some have never been made.", "series": ["Exchange of H in MH4 with H2S, in the gas", "Exchange of X in GeX4 with H2S, in the gas", "Exchange of H in GeH4 with a co-reactant, in the gas"], "method": {"program": "The DFT code, in Gaussian basis sets, with all electrons and scalar relativity (X2C).", "structures": "Shapes, conformers and spins were searched with the learned potential OrbMol-v2. The lowest few of each spin were then relaxed in PBE0-D3(BJ), which also gave the harmonic vibrations. That used x2c-TZVPPall on C and H, and the energies' basis on other atoms.", "energies": "Single points on those structures, each with a search for lower electronic states, in x2c-TZVPPall (quadruple zeta from K on) with added diffuse functions, and with no counterpoise correction. Open shells are unrestricted, and so is a singlet where that lowers it. Each species has the spin that is lowest in ωB97M-V, which is the main method. ωB97M(2) is a double hybrid.", "CCSD(T)": "On restricted Hartree–Fock orbitals, in x2c-TZVPPall, plus MP2's change on going to x2c-QZVPPall with added diffuse functions. Hf to Hg instead have cc-pwCVTZ-PP and cc-pwCVQZ-PP, with core potentials. The valence is correlated, with any shells just under it, and the rest is frozen. It isn't extrapolated to a complete basis.", "thermal_terms": "An ideal gas at 1 bar, of rigid rotors with PBE0-D3(BJ)'s unscaled harmonic vibrations. The entropy of modes under about 100 cm⁻¹ is damped by Grimme's formula. Only one conformer counts, so entropies and free energies of floppy molecules are rough. All the methods share these terms, and the spin–orbit shift.", "charges_and_bond_orders": "Intrinsic charges and spin populations come from the DFT code's own form of intrinsic atomic orbitals, and bond orders are Wiberg–Mayer indices in similar orbitals.", "spin_orbit_coupling": "Only degenerate radicals' first-order lowering is counted, from their PBE0 orbitals, or for a free atom from the DFT code's built-in PBE atom."}, "check_against_measurements": "This reaction counts as unchecked, as the check had too few cases like it. On 30 measured exchange enthalpies (nearly all the mean, per ligand, of replacing all of a centre's halides, methyls or hydrides with HF or water), ωB97M-V is off by a mean of 5 kJ/mol (11%), and passes the marks that were set beforehand.", "check_of_the_search": "Of 139 random reactions that were searched again, with 2.5 times the effort and other random starts, 0 of 263 species and 2 of 32 saddles came out over 4 kJ/mol lower. The largest fall in a barrier was 41 kJ/mol (13%). The reaction enthalpies moved by a mean of 0.1 kJ/mol (0.04%). That leaves out 1 whose repeat hadn't ended.", "products_less_reactants": {"enthalpy_at_298_K_kJ_per_mol": {"ωB97M-V": -21.9, "PBE0-D3(BJ)": -24.7, "r²SCAN-D4": -26.7, "ωB97M(2)": -22.7, "CCSD(T)": -22.9}, "agreement": "The 5 values agree on its sign. They span 5 kJ/mol, or 22% of ωB97M-V's.", "its_parts_kJ_per_mol": {"ωB97M-V electronic energy": -17.8, "spin–orbit shift": 0.0, "PBE0-D3(BJ) zero-point energy": -6.2, "heating to 298 K": 2.1}, "PBE0-D3(BJ)_entropy_at_298_K_J_per_mol_K": -6, "ωB97M-V_Gibbs_energy_at_1_bar_kJ_per_mol": {"298 K": -20, "500 K": -20, "700 K": -21}, "D3(BJ)_dispersion's_part_of_PBE0's_value_kJ_per_mol": -3.5}, "barrier": {"path": "One step, in the reactant's spin, in which one molecule of the co-reactant binds to the centre, and passes a hydrogen to the leaving ligand's donor atom. No other mechanism was searched, and one may be faster. Any complex of the two reactants isn't calculated here. Where a Lewis acid meets a base such as NH3 or H2O, the barrier from their complex can be higher by 100 kJ/mol or more.", "search": "It's the lowest found in 16 tries with the learned potential OrbMol-v2, refined in PBE0-D3(BJ). It was followed downhill to both sides in PBE0-D3(BJ) too.", "check_against_measurements": "This kind of step is unchecked, as the check had no such case. A check on 9 measured activation energies (of β-hydride elimination from alkyls of B, Al and Ga, and of the decay of SiH4, Si2H6 and GeH4) missed its marks, as only 5 gave a saddle in PBE0. With ωB97M-V added for such saddles, 9 of the same cases give one, and ωB97M-V is off by a mean of 10 kJ/mol (6.3%), and most on Si2H6, whose saddle lies under its products. Its changes between like molecules are 83% off, and too few are clear for a verdict.", "from_the_separate_reactants_to_the_saddle_without_tunnelling": {"enthalpy_at_298_K_kJ_per_mol": {"ωB97M-V": 228.2, "PBE0-D3(BJ)": 202.2, "r²SCAN-D4": 200.2, "ωB97M(2)": 235.6, "CCSD(T)": 234.8}, "agreement": "The 5 values agree on its sign. They span 35 kJ/mol, or 16% of ωB97M-V's.", "its_parts_kJ_per_mol": {"ωB97M-V electronic energy": 234.5, "spin–orbit shift": 0.0, "PBE0-D3(BJ) zero-point energy": -1.4, "heating to 298 K": -4.9}, "PBE0-D3(BJ)_entropy_at_298_K_J_per_mol_K": -116, "ωB97M-V_Gibbs_energy_at_1_bar_kJ_per_mol": {"298 K": 263, "500 K": 286, "700 K": 309}, "D3(BJ)_dispersion's_part_of_PBE0's_value_kJ_per_mol": -7.1}, "saddle_in_PBE0-D3(BJ)": {"imaginary_wavenumber_cm⁻¹": 1432, "breaking": [{"bond": "S–H", "length_Å": 1.71, "order": 0.38}, {"bond": "Ge–H", "length_Å": 1.839, "order": 0.34}], "forming": [{"bond": "H–H", "length_Å": 0.966, "order": 0.42}, {"bond": "Ge–S", "length_Å": 2.662, "order": 0.46}], "moving_hydrogen's_intrinsic_charge_e": 0.13, "centre's_intrinsic_charge_e": 0.53, "atoms_Å": "Ge 0.000 0.000 0.000; H 0.763 -0.507 -1.242; H 0.650 1.342 0.348; H -0.024 -1.023 1.120; H -1.438 -0.652 -0.942; S -2.276 1.130 0.793; H -1.973 -0.076 -0.381; H -2.203 2.040 -0.191"}}, "rates": {"method": "Transition-state theory for this one path, with no tunnelling or recrossing, for a free precursor molecule in 100 Pa of the co-reactant. It's capped where the step or its reverse would outrun the collisions of hard spheres 5 Å across. Where the two bind by over about 90 kJ/mol, most of the precursor can be held as their complex, and reacts more slowly than this. It's the forward rate alone, in the high-pressure limit, so a small molecule at a reactor's pressure can be far slower, and a surface far faster. The rates aren't checked against measurements, and an error of 10 kJ/mol changes one 8-fold at 300 °C. The methods share their entropies, whose error can be tenfold too, and isn't in the spread.", "200 °C": {"log10_of_the_rate_per_s": {"ωB97M-V": -21.3, "PBE0-D3(BJ)": -18.4, "r²SCAN-D4": -18.2, "ωB97M(2)": -22.1, "CCSD(T)": -22.0}, "spread_across_methods_in_powers_of_ten": 3.9, "in_ωB97M-V": {"set_by": "the saddle", "ΔH_kJ_per_mol": 229, "log10_of_the_prefactor_of_exp(−ΔH/RT)_per_s": 4.0}}, "300 °C": {"log10_of_the_rate_per_s": {"ωB97M-V": -16.8, "PBE0-D3(BJ)": -14.4, "r²SCAN-D4": -14.2, "ωB97M(2)": -17.5, "CCSD(T)": -17.4}, "spread_across_methods_in_powers_of_ten": 3.2, "in_ωB97M-V": {"set_by": "the saddle", "ΔH_kJ_per_mol": 230, "log10_of_the_prefactor_of_exp(−ΔH/RT)_per_s": 4.2}}, "400 °C": {"log10_of_the_rate_per_s": {"ωB97M-V": -13.6, "PBE0-D3(BJ)": -11.6, "r²SCAN-D4": -11.4, "ωB97M(2)": -14.2, "CCSD(T)": -14.1}, "spread_across_methods_in_powers_of_ten": 2.7, "in_ωB97M-V": {"set_by": "the saddle", "ΔH_kJ_per_mol": 231, "log10_of_the_prefactor_of_exp(−ΔH/RT)_per_s": 4.3}}}, "species": [{"species": "GeH4", "name": "germane", "formula": "H4Ge", "spin": "singlet", "starts_relaxed": {"by the learned potential": 16, "by DFT, until clearly higher": 3}, "in_PBE0-D3(BJ)": {"bonds_to_the_centre": [{"ligand": "H", "count": 4, "distances_Å": {"Ge–H": 1.525}, "bond_order": 0.98, "relaxed_force_constant_N_per_m": 272, "ligand's_intrinsic_charge_e": -0.08}], "angles_degrees": {"H–Ge–H": [109, 110]}, "centre's_charge_e": {"intrinsic": 0.33, "Bader": 1.37}, "dipole_moment_D": 0.0, "highest_filled_level_eV": -9.63, "orbital_gap_eV": 9.37, "zero_point_energy_kJ_per_mol": 77.8, "entropy_at_298_K_J_per_mol_K": 217, "strongest_harmonic_infrared_bands_[cm⁻¹,km/mol]": [[822, 287], [2170, 375]], "atoms_Å": "Ge 0.000 0.000 0.000; H 1.116 -0.824 -0.632; H 0.448 1.453 0.119; H -0.317 -0.553 1.386; H -1.247 -0.076 -0.874"}}, {"species": "H2S", "name": "hydrogen sulfide", "formula": "H2S", "smiles": "S", "spin": "singlet"}, {"species": "GeH3(SH)", "name": "(sulfanyl)germane", "formula": "H4GeS", "spin": "singlet", "starts_relaxed": {"by the learned potential": 24, "by DFT, until clearly higher": 3}, "in_PBE0-D3(BJ)": {"bonds_to_the_centre": [{"ligand": "H", "count": 3, "distances_Å": {"Ge–H": 1.527}, "bond_order": 0.94, "relaxed_force_constant_N_per_m": 269, "ligand's_intrinsic_charge_e": -0.09}, {"ligand": "SH", "count": 1, "distances_Å": {"Ge–S": 2.222}, "bond_order": 0.98, "relaxed_force_constant_N_per_m": 217, "ligand's_intrinsic_charge_e": -0.21}], "angles_degrees": {"H–Ge–H": [110, 111], "H–Ge–S": [105, 110]}, "centre's_charge_e": {"intrinsic": 0.46, "Bader": 1.42}, "dipole_moment_D": 1.32, "highest_filled_level_eV": -7.31, "orbital_gap_eV": 6.79, "zero_point_energy_kJ_per_mol": 85.1, "entropy_at_298_K_J_per_mol_K": 287, "strongest_harmonic_infrared_bands_[cm⁻¹,km/mol]": [[837, 178], [875, 35], [890, 34], [2153, 189], [2178, 89]], "atoms_Å": "Ge 0.000 0.000 0.000; H 0.923 -0.337 -1.169; H -1.101 0.956 -0.441; H -0.596 -1.279 0.583; S 1.118 1.111 1.566; H 1.994 0.120 1.794"}}, {"species": "H2", "name": "hydrogen", "formula": "H2", "smiles": "[H][H]", "spin": "singlet"}], "run_times": ["search over shapes, conformers and spins, with the learned potential OrbMol-v2, 4 runs (2 to 6 atoms): 10 to 28 s each on 4 vCPUs (AMD EPYC).", "PBE0-D3(BJ) relaxations and vibrations, in the DFT code, 4 runs (2 to 6 atoms): 3 to 115 s each on 4 vCPUs (AMD EPYC).", "single points in four functionals, with PBE0's charges and bond orders, in the DFT code, 5 runs (2 to 8 atoms): 10 to 61 s each on 4 vCPUs (AMD EPYC).", "CCSD(T) in a triple-zeta basis, and MP2 in a quadruple-zeta one, in the DFT code, 3 runs (2 to 5 atoms): 3 to 7 s each on 4 vCPUs (AMD EPYC).", "CCSD(T) in a triple-zeta basis, and MP2 in a quadruple-zeta one, in the DFT code, 2 runs (6 to 8 atoms): 15 to 16 s each on 8 vCPUs (AMD EPYC).", "search for the saddle point, with the learned potential OrbMol-v2 (8 atoms): 105 s on 4 vCPUs (AMD EPYC).", "PBE0-D3(BJ) saddle search and vibrations, in the DFT code (8 atoms): 193 s on 4 vCPUs (AMD EPYC)."]}